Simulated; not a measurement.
{"series": "AlN with 4 X on cation sites and 4 Ti on cation sites, in a cell of 48 formula units, stress-free", "what_changes": "the element X", "about": "These values are gathered from the members' own records, and the series may have further members that aren't given here. A pair of members is compared in the methods that have both. The methods disagree on it if two put it in opposite orders, each by more than any stated margin, and it's otherwise too close to tell if one is within that margin. Signs are counted likewise. A percentage is null where the mean size is within the margin. Agreement between methods doesn't show that they're right.", "quantities": [{"quantity": "the rock salt phase's energy over the wurtzite phase's, in meV per formula unit", "methods_and_checks": ["DFT, from structures that the learned potential PET-MAD proposed. Each semilocal functional has its own relaxations, and any other method is a single point on those of r²SCAN+rVV10. Rock salt's cations are always quasi-random. The nearest checks against measurements follow, for r²SCAN+rVV10. The dopant's share past which rock salt is lower than wurtzite, against where it first appears in films: 33% off on 4 values (mark 25%). This missed our marks. It's 49% against 35 to 40% in AlScN, 37% against 58% in ZnMgO, and 19% against 30% in AlCrN."], "members": [{"member": "Mg", "r²SCAN+rVV10": 187.9, "r²SCAN": 230.8, "PBEsol": 106.5, "LDA": 85.8, "HSE06": 186.3}, {"member": "Ca", "r²SCAN+rVV10": 254.6, "r²SCAN": 298.1, "PBEsol": 163.5, "LDA": 144.8, "HSE06": 257.1}, {"member": "Zn", "r²SCAN+rVV10": 268.6, "r²SCAN": 312.5, "PBEsol": 186.5, "LDA": 171.0, "HSE06": 268.0}, {"member": "Be", "r²SCAN+rVV10": 250.9, "r²SCAN": 291.0, "PBEsol": 164.3, "LDA": 147.4, "HSE06": 244.8}, {"member": "Sr", "r²SCAN+rVV10": 378.8, "r²SCAN": 419.3, "PBEsol": 279.4, "LDA": 269.8, "HSE06": 377.7}], "agreement": {"margin": 2.0, "all methods": {"on_each_member's_sign": {"agree": 5, "disagree": 0}, "on_each_pair's_order": {"agree": 9, "disagree": 1}}, "r²SCAN against r²SCAN+rVV10": {"on_each_member's_sign": {"agree": 5, "disagree": 0}, "on_each_pair's_order": {"agree": 10, "disagree": 0}, "mean_difference": 42.2, "mean_absolute_difference_as_percent_of_the_mean_size": 15.7, "mean_absolute_difference_in_changes_between_members_as_percent_of_their_mean_size": 2.7}, "PBEsol against r²SCAN+rVV10": {"on_each_member's_sign": {"agree": 5, "disagree": 0}, "on_each_pair's_order": {"agree": 9, "disagree": 0, "too_close_to_tell": 1}, "mean_difference": -88.1, "mean_absolute_difference_as_percent_of_the_mean_size": 32.9, "mean_absolute_difference_in_changes_between_members_as_percent_of_their_mean_size": 11.3}, "LDA against r²SCAN+rVV10": {"on_each_member's_sign": {"agree": 5, "disagree": 0}, "on_each_pair's_order": {"agree": 9, "disagree": 1}, "mean_difference": -104.0, "mean_absolute_difference_as_percent_of_the_mean_size": 38.9, "mean_absolute_difference_in_changes_between_members_as_percent_of_their_mean_size": 7.8}, "HSE06 against r²SCAN+rVV10": {"on_each_member's_sign": {"agree": 5, "disagree": 0}, "on_each_pair's_order": {"agree": 10, "disagree": 0}, "mean_difference": -1.38, "mean_absolute_difference_as_percent_of_the_mean_size": 0.9, "mean_absolute_difference_in_changes_between_members_as_percent_of_their_mean_size": 4.6}}}, {"quantity": "the wurtzite phase's gap, in eV", "methods_and_checks": ["DFT, from structures that the learned potential PET-MAD proposed. Each semilocal functional has its own relaxations, and any other method is a single point on those of r²SCAN+rVV10. The gap counts a defect's level. The nearest checks against measurements follow. The HSE06 gap, against AlScN, AlBN, AlYN and ZnMgO films: 12% off on 13 values (mark 10%); the changes are 39% off; 7 of 8 go the right way. This missed our marks."], "members": [{"member": "Mg", "r²SCAN+rVV10": 2.28, "r²SCAN": 2.28, "PBEsol": 1.98, "LDA": 1.97, "HSE06": 3.21}, {"member": "Ca", "r²SCAN+rVV10": 1.99, "r²SCAN": 1.99, "PBEsol": 1.73, "LDA": 1.71, "HSE06": 2.96}, {"member": "Zn", "r²SCAN+rVV10": 2.02, "r²SCAN": 2.02, "PBEsol": 1.76, "LDA": 1.74, "HSE06": 2.98}, {"member": "Be", "r²SCAN+rVV10": 2.39, "r²SCAN": 2.4, "PBEsol": 2.08, "LDA": 2.07, "HSE06": 3.29}, {"member": "Sr", "r²SCAN+rVV10": 1.87, "r²SCAN": 1.87, "PBEsol": 1.61, "LDA": 1.6, "HSE06": 2.83}], "agreement": {"margin": 0.03, "all methods": {"on_each_member's_sign": {"agree": 5, "disagree": 0}, "on_each_pair's_order": {"agree": 9, "disagree": 0, "too_close_to_tell": 1}}, "r²SCAN against r²SCAN+rVV10": {"on_each_member's_sign": {"agree": 5, "disagree": 0}, "on_each_pair's_order": {"agree": 9, "disagree": 0, "too_close_to_tell": 1}, "mean_difference": 0.002, "mean_absolute_difference_as_percent_of_the_mean_size": 0.1, "mean_absolute_difference_in_changes_between_members_as_percent_of_their_mean_size": 1.5}, "PBEsol against r²SCAN+rVV10": {"on_each_member's_sign": {"agree": 5, "disagree": 0}, "on_each_pair's_order": {"agree": 9, "disagree": 0, "too_close_to_tell": 1}, "mean_difference": -0.278, "mean_absolute_difference_as_percent_of_the_mean_size": 13.2, "mean_absolute_difference_in_changes_between_members_as_percent_of_their_mean_size": 10.5}, "LDA against r²SCAN+rVV10": {"on_each_member's_sign": {"agree": 5, "disagree": 0}, "on_each_pair's_order": {"agree": 9, "disagree": 0, "too_close_to_tell": 1}, "mean_difference": -0.292, "mean_absolute_difference_as_percent_of_the_mean_size": 13.8, "mean_absolute_difference_in_changes_between_members_as_percent_of_their_mean_size": 9.8}, "HSE06 against r²SCAN+rVV10": {"on_each_member's_sign": {"agree": 5, "disagree": 0}, "on_each_pair's_order": {"agree": 9, "disagree": 0, "too_close_to_tell": 1}, "mean_difference": 0.944, "mean_absolute_difference_as_percent_of_the_mean_size": 44.7, "mean_absolute_difference_in_changes_between_members_as_percent_of_their_mean_size": 12.8}}}, {"quantity": "the barrier to uniform reversal by the layered hexagonal structure, in meV per formula unit", "methods_and_checks": ["DFT, from structures that the learned potential PET-MAD proposed. Each semilocal functional has its own relaxations, and any other method is a single point on those of r²SCAN+rVV10. A barrier is its top over the starting state, so it leaves out the larger climb from any lower structure on the way. Barriers have no measured values. The nearest checks against measurements follow, for r²SCAN+rVV10. The steepest slope of a uniform reversal's energy against its polarisation, in stress-free cells, against alloy films' coercive fields: 4.0 times as large on 9 values (mark 50%). This missed our marks. In clamped AlScN it's 6 times. Films switch by nuclei and moving walls. That slope's relative changes, against those of coercive fields: the changes are 39% off; 12 of 14 go the right way. This met our marks."], "members": [{"member": "Mg", "r²SCAN+rVV10": 143.7, "r²SCAN": 152.5, "PBEsol": 116.4, "LDA": 112.3, "HSE06": 143.1}, {"member": "Ca", "r²SCAN+rVV10": 183.9, "r²SCAN": 193.7, "PBEsol": 146.2, "LDA": 141.6, "HSE06": 183.2}, {"member": "Zn", "r²SCAN+rVV10": 177.9, "r²SCAN": 187.5, "PBEsol": 147.1, "LDA": 144.3, "HSE06": 176.7}, {"member": "Be", "r²SCAN+rVV10": 159.7, "r²SCAN": 169.1, "PBEsol": 128.4, "LDA": 123.9, "HSE06": 158.3}, {"member": "Sr", "r²SCAN+rVV10": 263.9, "r²SCAN": 273.2, "PBEsol": 216.0, "LDA": 215.1, "HSE06": 259.5}], "agreement": {"margin": 2.0, "all methods": {"on_each_member's_sign": {"agree": 5, "disagree": 0}, "on_each_pair's_order": {"agree": 9, "disagree": 1}}, "r²SCAN against r²SCAN+rVV10": {"on_each_member's_sign": {"agree": 5, "disagree": 0}, "on_each_pair's_order": {"agree": 10, "disagree": 0}, "mean_difference": 9.38, "mean_absolute_difference_as_percent_of_the_mean_size": 5.0, "mean_absolute_difference_in_changes_between_members_as_percent_of_their_mean_size": 0.9}, "PBEsol against r²SCAN+rVV10": {"on_each_member's_sign": {"agree": 5, "disagree": 0}, "on_each_pair's_order": {"agree": 9, "disagree": 0, "too_close_to_tell": 1}, "mean_difference": -35.0, "mean_absolute_difference_as_percent_of_the_mean_size": 18.8, "mean_absolute_difference_in_changes_between_members_as_percent_of_their_mean_size": 18.2}, "LDA against r²SCAN+rVV10": {"on_each_member's_sign": {"agree": 5, "disagree": 0}, "on_each_pair's_order": {"agree": 9, "disagree": 1}, "mean_difference": -38.4, "mean_absolute_difference_as_percent_of_the_mean_size": 20.7, "mean_absolute_difference_in_changes_between_members_as_percent_of_their_mean_size": 16.4}, "HSE06 against r²SCAN+rVV10": {"on_each_member's_sign": {"agree": 5, "disagree": 0}, "on_each_pair's_order": {"agree": 10, "disagree": 0}, "mean_difference": -1.66, "mean_absolute_difference_as_percent_of_the_mean_size": 0.9, "mean_absolute_difference_in_changes_between_members_as_percent_of_their_mean_size": 3.1}}}, {"quantity": "the barrier on the lowest free path found, in meV per formula unit", "methods_and_checks": ["DFT, from structures that the learned potential PET-MAD proposed. Each semilocal functional has its own relaxations, and any other method is a single point on those of r²SCAN+rVV10. A barrier is its top over the starting state, so it leaves out the larger climb from any lower structure on the way. On a free path the rows of atoms needn't reverse in step, so its barrier depends on the cell's size. The main method is r²SCAN+rVV10. The other methods have only the saddle that is highest in the main one. Barriers have no measured values. The nearest checks against measurements follow, for r²SCAN+rVV10. The steepest slope of a uniform reversal's energy against its polarisation, in stress-free cells, against alloy films' coercive fields: 4.0 times as large on 9 values (mark 50%). This missed our marks. In clamped AlScN it's 6 times. Films switch by nuclei and moving walls. That slope's relative changes, against those of coercive fields: the changes are 39% off; 12 of 14 go the right way. This met our marks."], "members": [{"member": "Mg", "r²SCAN+rVV10": 79.3, "r²SCAN": 76.0, "PBEsol": 76.5, "LDA": 79.6, "HSE06": 75.8}, {"member": "Ca", "r²SCAN+rVV10": 80.6, "r²SCAN": 76.4, "PBEsol": 79.2, "LDA": 82.9, "HSE06": 76.9}, {"member": "Zn", "r²SCAN+rVV10": 81.0, "r²SCAN": 77.5, "PBEsol": 78.3, "LDA": 81.6, "HSE06": 77.1}, {"member": "Be", "r²SCAN+rVV10": 75.2, "r²SCAN": 71.7, "PBEsol": 74.1, "LDA": 77.0, "HSE06": 71.8}, {"member": "Sr", "r²SCAN+rVV10": 74.5, "r²SCAN": 72.0, "PBEsol": 70.7, "LDA": 73.7, "HSE06": 71.2}], "agreement": {"margin": 2.0, "all methods": {"on_each_member's_sign": {"agree": 5, "disagree": 0}, "on_each_pair's_order": {"agree": 6, "disagree": 0, "too_close_to_tell": 4}}, "r²SCAN against r²SCAN+rVV10": {"on_each_member's_sign": {"agree": 5, "disagree": 0}, "on_each_pair's_order": {"agree": 6, "disagree": 0, "too_close_to_tell": 4}, "mean_difference": -3.4, "mean_absolute_difference_as_percent_of_the_mean_size": 4.4, "mean_absolute_difference_in_changes_between_members_as_percent_of_their_mean_size": 19.6}, "PBEsol against r²SCAN+rVV10": {"on_each_member's_sign": {"agree": 5, "disagree": 0}, "on_each_pair's_order": {"agree": 6, "disagree": 0, "too_close_to_tell": 4}, "mean_difference": -2.36, "mean_absolute_difference_as_percent_of_the_mean_size": 3.0, "mean_absolute_difference_in_changes_between_members_as_percent_of_their_mean_size": 37.0}, "LDA against r²SCAN+rVV10": {"on_each_member's_sign": {"agree": 5, "disagree": 0}, "on_each_pair's_order": {"agree": 6, "disagree": 0, "too_close_to_tell": 4}, "mean_difference": 0.84, "mean_absolute_difference_as_percent_of_the_mean_size": 1.5, "mean_absolute_difference_in_changes_between_members_as_percent_of_their_mean_size": 41.8}, "HSE06 against r²SCAN+rVV10": {"on_each_member's_sign": {"agree": 5, "disagree": 0}, "on_each_pair's_order": {"agree": 6, "disagree": 0, "too_close_to_tell": 4}, "mean_difference": -3.56, "mean_absolute_difference_as_percent_of_the_mean_size": 4.6, "mean_absolute_difference_in_changes_between_members_as_percent_of_their_mean_size": 8.2}}}, {"quantity": "the polarisation that reverses by the layered hexagonal structure, in μC/cm²", "methods_and_checks": ["DFT, from structures that the learned potential PET-MAD proposed. Each semilocal functional has its own relaxations, and any other method is a single point on those of r²SCAN+rVV10. The nearest checks against measurements follow, for r²SCAN+rVV10. The polarisation, against the remanent one of AlScN, AlBN, AlYN, AlGdN, GaScN and ZnMgO films: 7% off on 15 values (mark 10%); the changes are 37% off; 6 of 6 go the right way. This met our marks."], "members": [{"member": "Mg", "r²SCAN+rVV10": 129.0, "r²SCAN": 128.9, "PBEsol": 127.8, "LDA": 129.6}, {"member": "Ca", "r²SCAN+rVV10": 126.8, "r²SCAN": 126.7, "PBEsol": 125.7, "LDA": 127.4}, {"member": "Zn", "r²SCAN+rVV10": 130.5, "r²SCAN": 130.4, "PBEsol": 129.5, "LDA": 131.4}, {"member": "Be", "r²SCAN+rVV10": 131.6, "r²SCAN": 131.6, "PBEsol": 130.3, "LDA": 132.0}, {"member": "Sr", "r²SCAN+rVV10": 126.8, "r²SCAN": 126.6, "PBEsol": 125.8, "LDA": 127.6}], "agreement": {"margin": 0.3, "all methods": {"on_each_member's_sign": {"agree": 5, "disagree": 0}, "on_each_pair's_order": {"agree": 9, "disagree": 0, "too_close_to_tell": 1}}, "r²SCAN against r²SCAN+rVV10": {"on_each_member's_sign": {"agree": 5, "disagree": 0}, "on_each_pair's_order": {"agree": 9, "disagree": 0, "too_close_to_tell": 1}, "mean_difference": -0.1, "mean_absolute_difference_as_percent_of_the_mean_size": 0.1, "mean_absolute_difference_in_changes_between_members_as_percent_of_their_mean_size": 3.0}, "PBEsol against r²SCAN+rVV10": {"on_each_member's_sign": {"agree": 5, "disagree": 0}, "on_each_pair's_order": {"agree": 9, "disagree": 0, "too_close_to_tell": 1}, "mean_difference": -1.12, "mean_absolute_difference_as_percent_of_the_mean_size": 0.9, "mean_absolute_difference_in_changes_between_members_as_percent_of_their_mean_size": 6.0}, "LDA against r²SCAN+rVV10": {"on_each_member's_sign": {"agree": 5, "disagree": 0}, "on_each_pair's_order": {"agree": 9, "disagree": 0, "too_close_to_tell": 1}, "mean_difference": 0.66, "mean_absolute_difference_as_percent_of_the_mean_size": 0.5, "mean_absolute_difference_in_changes_between_members_as_percent_of_their_mean_size": 9.0}}}]}